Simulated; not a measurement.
{"formula": "C6H10CdCl4N2", "space_group": "P2_1/c", "property": "band gap", "method": {"name": "HSE06, without phonons or spin–orbit coupling, but for the values that name the coupling", "program": "dft", "known_error": "In our tests on ten ionic halides to which it gave 4 to 6 eV, HSE06 was 1.1 to 2.6 eV narrower than the measured band gap."}, "values": {"band_gap_eV": 4.92, "gap_type": "direct", "valence_top_at": "Γ", "conduction_bottom_at": "Γ", "least_direct_gap_eV": 4.92, "band_gap_with_spin_orbit_eV": 4.92}, "structure": {"cell": {"a": 10.398, "b": 7.354, "c": 7.246, "beta": 94.05}, "sites": [["N", "4e", 0.2376, 0.0348, 0.5696], ["H", "4e", 0.177, 0.552, 0.9916], ["H", "4e", 0.2102, 0.1682, 0.5386], ["H", "4e", 0.2235, 0.0182, 0.7095], ["H", "4e", 0.3356, 0.6892, 0.8257], ["H", "4e", 0.4327, 0.2156, 0.7382], ["Cd", "2a", 0, 0, 0], ["C", "4e", 0.3731, 0.0134, 0.5354], ["C", "4e", 0.4081, 0.6079, 0.9016], ["C", "4e", 0.4629, 0.1216, 0.6346], ["Cl", "4e", 0.0356, 0.6979, 0.8066], ["Cl", "4e", 0.2436, 0.0457, 1.0045]], "relaxed_in": "r²SCAN+rVV10", "starting_structure": "a measured one from the Crystallography Open Database"}, "ground_state": {"method": "r²SCAN+rVV10", "program": "dft", "energy_above_hull_meV_per_atom": 124, "band_gap_eV": 4.17, "magnetic_order": "none"}, "notes_on_the_results": {"notes": ["Spin–orbit coupling doesn't change the gap in r²SCAN on this structure, and so is taken not to change HSE06's."]}, "run_times": {"this_property": ["HSE06 single point with band energies (46 atoms, 12 k-points, bands at 7 k-points): 51 s on 16 vCPUs (AMD EPYC).", "r²SCAN single point, 2 runs (46 atoms): 9 s (24 k-points) and 15 s (72 k-points) on 16 vCPUs.", "r²SCAN single point with band energies, 2 runs (46 atoms, 24 k-points): 11 s (bands at 20 k-points) and 16 s (bands at 53 k-points) on 16 vCPUs (AMD EPYC).", "r²SCAN+SOC single point with band energies (46 atoms, 24 k-points, with a search for the band edges over many further k-points): 39 s on 16 vCPUs (AMD EPYC).", "Together these used 38 vCPU-minutes.", "Of these, the runs added for a study of the band edges with spin–orbit coupling (methods run: r²SCAN, r²SCAN+SOC) used 24 vCPU-minutes.", "A calculation may also rest on runs that weren't added for it."]}}